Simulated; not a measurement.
{"formula": "Cs3KAu4", "space_group": "Pmmm", "property": "orbital make-up of the electronic states", "method": {"name": "r²SCAN, with Löwdin's projections of the states", "program": "our DFT code", "known_error": "In our tests on 61 crystals, our DFT code and VASP agreed within 0.05 eV on a centre and 1 point on a share nine times in ten, but another choice of orbitals often changes a share by 10 to 60% of itself, and typically moves a centre by 0.1 eV, or by 0.3 for an early metal's d and 0.7 for a metal's p."}, "notes": ["Our DFT code projects the states on free atoms' orbitals, made orthogonal by Löwdin's method, and our own script averages over energy, so counts and shares are approximate.", "A shell's centre is the mean energy of the middle 80% of its filled states, over all its element's atoms, and its marks are the means around their 10% and 90% points. Its count includes its share of the bonds, so a formally empty shell has one too.", "Energies are from the valence-band top, and states are counted down to −12 eV, or −17 for Cs 5p and K 3p. A shell may have gaps between its marks, so its centre is a mean and needn't be a level. Weight in a distant band can pull a mark far out, and the centre too.", "The shares of the highest filled and the lowest empty state are means over any states that are degenerate with them. Those within 0.3 eV can differ, since a flatter band nearby can outweigh that state.", "The empty d shell of Cs isn't projected on, so the other atoms' shares take in part of that weight.", "These states are calculated without spin–orbit coupling, which would split Au 5d and Cs 5p.", "The remaining notes are on the crystal's structure and ground state.", "In an intermetallic compound, boride, carbide or silicide of a transition metal, the gap in r²SCAN can be too wide as well as too narrow."], "caution": "Some of these results are doubtful; see the notes after them.", "values": {"filled_shells": {"Cs 5p": {"electrons_per_atom": 6.0, "centre_eV": -8.88, "lower_mark_eV": -9.3, "upper_mark_eV": -8.5}, "K 3p": {"electrons_per_atom": 6.0, "centre_eV": -14.25, "lower_mark_eV": -14.3, "upper_mark_eV": -14.2}, "Au 5d": {"electrons_per_atom": 9.9, "centre_eV": -2.51, "lower_mark_eV": -2.7, "upper_mark_eV": -2.3}}, "shares_within_0.3_eV_of_the_valence_band_top_percent": {"the rest": 100}, "shares_within_0.3_eV_of_the_conduction_band_bottom_percent": {"Au 5d": 1, "the rest": 99}, "shares_of_the_highest_filled_state_percent": {"the rest": 100}, "shares_of_the_lowest_empty_state_percent": {"the rest": 100}}, "structure": {"cell": {"a": 4.192, "b": 5.953, "c": 11.85}, "sites": [["Cs", "1a", 0, 0, 0], ["Cs", "2r", 0, 0.5, 0.2534], ["K", "1c", 0, 0, 0.5], ["Au", "1f", 0.5, 0.5, 0], ["Au", "1h", 0.5, 0.5, 0.5], ["Au", "2s", 0.5, 0, 0.2674]], "relaxed_in": "r²SCAN", "starting_structure": "a calculated one from the Alexandria database"}, "ground_state": {"method": "r²SCAN", "program": "our DFT code", "energy_above_hull_meV_per_atom": 26, "magnetic_order": "none"}, "notes_on_the_results": {"notes": ["The highest energy at which Cs 5p holds most of the states is −8.38 eV, and the next band begins 5.05 eV above that. The highest energy at which K 3p holds most of the states is −14.13 eV, and the next band begins 4.60 eV above that.", "The rest of the states lies in shells that aren't named, such as most elements' outer s, or in no orbital, as between the atoms. At the valence-band top and conduction-band bottom it is so large that the named shells are a poor description. Most metals' empty p shells aren't projected on, so their neighbours' counts and shares take in part of that weight."]}, "run_times": {"this_property": ["Our DFT code, r²SCAN single point with density of states (8 atoms, 90 k-points, 650-point k-mesh for the density of states): 11 s on 16 vCPUs (AMD EPYC)."]}}